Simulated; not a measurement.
{"formula": "FeNi4Ir2", "space_group": "C2/m", "property": "magnetocrystalline anisotropy and orbital moments", "method": {"name": "r²SCAN with spin–orbit coupling, in the projected form, by second variation, summed by tetrahedra", "program": "dft", "known_error": "On 20 ferromagnetic metals in our tests, given their measured structures and orders, it had the measured easy direction for 16 and the anisotropy constant within a factor of two for 10, but another order can reverse its sign. r²SCAN has no unique form for spins that can tilt. On 60 random magnets with small cells, in the DFT code but with smearing, older PAW data and coarser k-meshes, the spin–orbit part in its multicollinear form, which we trust less, differed from the projected form's by a median of 21%, and had the other sign for 6. In the projected form, second variation came within 10% of self-consistent runs for 56 of the 58 of those that had both."}, "notes": ["The anisotropy field is 2K/M, the magnetic hardness is √(K/μ₀M²), and the bound on the energy product is for a coercivity as large as that field.", "With so heavy an element, second variation can be a third off a self-consistent result.", "The anisotropy is for 0 K, and includes the dipolar energy. We haven't tested the orbital moments against measurements.", "An element's sites are numbered as they come in the structure.", "The remaining notes are on the crystal's structure and ground state.", "r²SCAN puts the magnetic metals Cr, Fe and Co too low in energy beside many of their compounds, so one that has been made can seem unstable, most of all where that element is among its competing phases.", "r²SCAN can give a metal moments that are too large, or that the real one lacks, and can choose the wrong order."], "structure": {"cell": {"a": 8.074, "b": 3.64, "c": 5.772, "beta": 98.37}, "sites": [["Fe", "2a", 0, 0, 0], ["Ni", "4i", 0.142, 0, 0.4322], ["Ni", "4i", 0.4309, 0, 0.2939], ["Ir", "4i", 0.2859, 0, 0.8455]], "relaxed_in": "r²SCAN", "starting_structure": "a calculated one from the Alexandria database"}, "values": {"anisotropy_constant_MJ_per_m3": 9.78, "anisotropy_energy_meV_per_magnetic_atom": 1.0, "easy_axis": "[101]", "direction_is_clear_of_the_k_point_error": true, "anisotropy_field_T": 24, "magnetic_hardness_parameter": 3.48, "bound_on_the_energy_product_kJ_per_m3": 201, "spin_magnetisation_T": 1.01, "orbital_moments_μB": {"spins along [101]": {"Fe": 0.092, "Ni1": 0.046, "Ni2": 0.047, "Ir": 0.064}, "spins along [−0.46 0 1]": {"Fe": 0.096, "Ni1": 0.051, "Ni2": 0.04, "Ir": 0.08}}}, "ground_state": {"method": "r²SCAN", "program": "dft", "energy_above_hull_meV_per_atom": 61, "magnetic_order": "ferromagnetic"}, "notes_on_the_results": {"notes": ["Spin–orbit coupling is added to the collinear state by second variation. In r²SCAN the spin moments within atomic spheres are Fe 3.12, Ni1 0.79, Ni2 0.84, Ir 0.60 μB. The magnetic atoms are taken to be those of Fe, Ni1 and Ni2.", "The easiest direction is [101]. Spins along [−0.46 0 1] cost 1.02 meV per magnetic atom more, and along b, the hardest, 1.04. The barrier between the first two is K = 9.78 MJ/m³, to within about 0.37 from the k-points and how they are summed.", "In meV per magnetic atom, the energy along [−0.46 0 1] less that along [101] is made of +0.95 from spin–orbit coupling in second variation with smearing, +0.08 from removing the smearing and +0.00 from the dipolar fields between the atoms (without a sample's shape). Half the change in each element's spin–orbit energy is Fe −0.08, Ni +0.16, Ir +0.71. That splits what two elements cause together equally between them, and would add up to the first part if second order were exact.", "Orbital moments are means over a site's atoms, projected on orthogonalised (Löwdin) atomic orbitals, in second variation, and positive where parallel to the atom's spin.", "The dipolar part is summed over the spin density of the run without spin–orbit coupling. It leaves out each atom's field on itself, taking an atom to be all the points that lie nearest to it.", "In its projected form, r²SCAN sees the spin density only along the direction that is being tested, so a tilt of the spins away from that direction has no exchange field.", "The finest k-mesh has 3,840 points. The directions' energies are summed on it by tetrahedra, which have no smearing but converge more slowly with the k-mesh. The density, the spin and orbital moments and the elements' shares have a Gaussian smearing of 0.1 eV. The PAW data and the cutoff, of 627 eV, are the defaults of the DFT code."]}, "run_times": {"this_property": ["r²SCAN single point (7 atoms, 480 k-points, spin-polarised): 32 s on 4 vCPUs (Intel Xeon).", "NumPy and SciPy, dipolar sum over the spin density: 3 s on 4 vCPUs (Intel Xeon).", "r²SCAN single point with force-theorem magnetic anisotropy, continued from the converged state (7 atoms, 480 k-points, 3,840-point k-mesh for the non-self-consistent bands, spin-polarised): 6.5 min on 4 vCPUs (Intel Xeon).", "Together these used 29 vCPU-minutes."]}}